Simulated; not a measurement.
{"pair": "O–Rb", "atomic_numbers": [8, 37], "series": ["Short-range repulsion between O and another atom", "Short-range repulsion between Rb and another atom"], "about": "The energy of two neutral atoms as they're pushed together, over that of the separate atoms in the same method. It sets how an ion scatters and slows in plasma etching, sputtering and implantation. Each value is that of the lowest electronic state found with the nuclei at rest. A real collision can be too fast to stay in that state, and can eject electrons, and in a solid the neighbours change the last few eV.", "method": "All-electron calculations in PySCF, spin-unrestricted, with scalar relativity (spin-free X2C), Gaussian nuclei, density fitting and no spin–orbit coupling. The basis is Dyall's uncontracted all-electron triple-zeta one, to which we added even-tempered diffuse functions, and d and f functions in its gaps. It has no counterpoise correction. Of the functionals, r²SCAN is the main one, and only ωB97M-V has a term for dispersion.", "search": "At each distance r²SCAN searched the spins and the numbers of filled σ, π, δ and φ orbitals, in the like double-zeta basis, with real orbitals and the symmetry C2v. It moved one electron at a time, tried the neighbouring distances' configurations and orbitals, and tried opposite spins on the two atoms. The other methods ranked up to twelve of its configurations within 2 eV of its lowest, in that basis. Its own lowest few and each of theirs were then run in the triple-zeta basis, where each method gives its lowest. They all start from r²SCAN's orbitals, so they can miss a state that it puts higher or lacks, as where Hartree–Fock would part the two spins further, or slide into another of the same symmetry. No solution's stability was tested, so one may be a saddle point, and too high. For each free atom, up to eight within 2 eV were run in every method. A d-block atom was also run from every high-spin filling of its s and d orbitals, and of their hybrids. Under about 100 eV, Hartree–Fock then made a like search of its own for the pair, and gives the lower of its two results. MP2 and CCSD(T) weren't run on that search's states.", "correlated_methods": "CCSD(T) is unrestricted MP2 in the triple-zeta basis, plus the difference between CCSD(T) and MP2 in the double-zeta one, without its highest empty orbitals. For the pair it's the lowest over the configurations that are lowest in r²SCAN, ωB97M-V or MP2. A run with an amplitude over 0.6 has broken down, and isn't counted, for the pair or for an atom. CCSD(T) also needs the same Hartree–Fock determinant in both bases. So under 100 eV it isn't given where a jump in the difference between their MP2 correlation energies suggests otherwise, as at about 0.2% of points. MP2 and CCSD(T) correlate the outer 35 of the 45 electrons, and are given only at distances where a gap still lies between those and the rest. In MP2 tests of four heavy pairs that freeze shallow shells, that raised the repulsion by up to 4% at 20 to 110 eV, and by up to 16% at a few eV.", "formulas": "ZBL, Kr–C and Molière aren't calculations of this pair. They're the general screened Coulomb formulas that simulators of sputtering and implantation use, with the last two on Firsov's screening length, as in SDTrimSP's manual (Mutzke et al., report IPP 2019-02).", "numerical_checks": "A sample of 89 pairs was searched again, about twice as widely. Atoms with open d shells are the hardest to search, and there is one such atom in 39 of those pairs, and two in 14. Of the sample's 1845 distances, the second search was over 0.05 eV lower at 5 (at worst by 0.08 eV, for Mg–La at 2.2 Å, or 4% of its energy of 2.11 eV), and the first at 4 (at worst by 0.12 eV, for Br–Zr at 2 Å, or 7.1% of its energy of -1.67 eV). At 24 test geometries of 12 pairs, a much finer grid, exact integrals on the same density, and dropping fewer nearly dependent functions each moved r²SCAN's repulsion by at most 0.004 eV, and at most 0.7%.", "lab_check": "This sort of pair hasn't been checked against measurements, which we have only for pairs of noble gases. Pairs of noble gases missed our check against 26 curves of 14 pairs, which were fitted to the scattering of fast beams between 1954 and 1974, and mostly come from one review (Leonas, Sov. Phys. Usp. 15, 266 (1973)). At the middles of those curves, from 0.4 to 78 eV, r²SCAN's closest approach is off by a mean 5.4% (the mark was 5%, the signed mean is +3.7% and the worst 13%), CCSD(T)'s by 5.4% and the ZBL formula's by 9.7%. In its changes between pairs, of a mean 0.61 Å, r²SCAN is off by 21% (the mark was a third), with the right sign in 219 of the 222 over 0.1 Å.", "free_atoms_in_r²SCAN": {"O": {"spin": 2, "highest_filled_level_eV": -7.9}, "Rb": {"spin": 1, "highest_filled_level_eV": -2.49}}, "energies_eV": [{"distance_Å": 0.15, "r²SCAN": 9845.5, "LDA": 9834.9, "PBE0": 9843.6, "ωB97M-V": 9846.5, "Hartree–Fock": 9850.3, "MP2": 9844.8, "CCSD(T)": 9845.4, "ZBL": 9982.6, "Kr–C": 9986.3, "Molière": 9579.4}, {"distance_Å": 0.2, "r²SCAN": 5727.6, "LDA": 5717.3, "PBE0": 5726.0, "ωB97M-V": 5728.7, "Hartree–Fock": 5733.2, "MP2": 5727.3, "CCSD(T)": 5727.9, "ZBL": 5753.1, "Kr–C": 5794.1, "Molière": 5597.9}, {"distance_Å": 0.25, "r²SCAN": 3689.1, "LDA": 3678.9, "PBE0": 3688.4, "ωB97M-V": 3690.5, "Hartree–Fock": 3699.6, "MP2": 3691.3, "CCSD(T)": 3692.1, "ZBL": 3600.0, "Kr–C": 3666.0, "Molière": 3596.8}, {"distance_Å": 0.3, "r²SCAN": 2441.5, "LDA": 2433.2, "PBE0": 2440.7, "ωB97M-V": 2442.4, "Hartree–Fock": 2449.3, "MP2": 2442.3, "CCSD(T)": 2443.0, "ZBL": 2380.6, "Kr–C": 2453.3, "Molière": 2465.1}, {"distance_Å": 0.35, "r²SCAN": 1665.1, "LDA": 1658.1, "PBE0": 1664.4, "ωB97M-V": 1665.7, "Hartree–Fock": 1671.3, "MP2": 1665.2, "CCSD(T)": 1665.8, "ZBL": 1639.8, "Kr–C": 1707.7, "Molière": 1768.7}, {"distance_Å": 0.4, "r²SCAN": 1171.3, "LDA": 1165.1, "PBE0": 1170.7, "ωB97M-V": 1171.8, "Hartree–Fock": 1176.5, "MP2": 1171.3, "CCSD(T)": 1171.7, "ZBL": 1166.0, "Kr–C": 1224.6, "Molière": 1312.0}, {"distance_Å": 0.45, "r²SCAN": 848.4, "LDA": 842.8, "PBE0": 847.9, "ωB97M-V": 849.0, "Hartree–Fock": 853.2, "MP2": 848.4, "CCSD(T)": 848.9, "ZBL": 850.8, "Kr–C": 898.9, "Molière": 997.5}, {"distance_Å": 0.5, "r²SCAN": 630.7, "LDA": 625.6, "PBE0": 630.3, "ωB97M-V": 631.4, "Hartree–Fock": 635.4, "MP2": 630.8, "CCSD(T)": 631.3, "ZBL": 634.1, "Kr–C": 672.8, "Molière": 772.6}, {"distance_Å": 0.6, "r²SCAN": 368.3, "LDA": 364.0, "PBE0": 368.0, "ωB97M-V": 369.0, "Hartree–Fock": 372.7, "MP2": 368.4, "CCSD(T)": 369.0, "ZBL": 370.4, "Kr–C": 394.8, "Molière": 482.1}, {"distance_Å": 0.7, "r²SCAN": 219.0, "LDA": 215.5, "PBE0": 218.8, "ωB97M-V": 219.6, "Hartree–Fock": 222.8, "MP2": 219.1, "CCSD(T)": 219.6, "ZBL": 227.9, "Kr–C": 243.4, "Molière": 311.9}, {"distance_Å": 0.8, "r²SCAN": 128.4, "LDA": 125.5, "PBE0": 128.2, "ωB97M-V": 128.8, "Hartree–Fock": 131.6, "MP2": 128.5, "CCSD(T)": 128.9, "ZBL": 145.6, "Kr–C": 155.8, "Molière": 206.7}, {"distance_Å": 0.9, "r²SCAN": 74.74, "LDA": 72.35, "PBE0": 74.62, "ωB97M-V": 75.12, "Hartree–Fock": 77.68, "MP2": 74.91, "CCSD(T)": 75.26, "ZBL": 95.88, "Kr–C": 102.8, "Molière": 139.3}, {"distance_Å": 1.0, "r²SCAN": 43.59, "LDA": 41.48, "PBE0": 43.49, "ωB97M-V": 43.9, "Hartree–Fock": 46.54, "MP2": 43.77, "CCSD(T)": 44.12, "ZBL": 64.64, "Kr–C": 69.39, "Molière": 95.19}, {"distance_Å": 1.1, "r²SCAN": 25.51, "LDA": 23.6, "PBE0": 25.43, "ωB97M-V": 25.76, "Hartree–Fock": 28.56, "MP2": 25.66, "CCSD(T)": 26.05, "ZBL": 44.45, "Kr–C": 47.72, "Molière": 65.7}, {"distance_Å": 1.2, "r²SCAN": 14.92, "LDA": 13.17, "PBE0": 14.88, "ωB97M-V": 15.13, "Hartree–Fock": 18.07, "MP2": 15.1, "CCSD(T)": 15.49, "ZBL": 31.09, "Kr–C": 33.31, "Molière": 45.73}, {"distance_Å": 1.3, "r²SCAN": 8.597, "LDA": 6.987, "PBE0": 8.616, "ωB97M-V": 8.804, "Hartree–Fock": 11.87, "MP2": 8.802, "CCSD(T)": 9.199, "ZBL": 22.07, "Kr–C": 23.52, "Molière": 32.05}, {"distance_Å": 1.4, "r²SCAN": 4.671, "LDA": 3.179, "PBE0": 4.755, "ωB97M-V": 4.9, "Hartree–Fock": 8.046, "MP2": 4.907, "CCSD(T)": 5.3, "ZBL": 15.89, "Kr–C": 16.77, "Molière": 22.6}, {"distance_Å": 1.5, "r²SCAN": 2.098, "LDA": 0.721, "PBE0": 2.235, "ωB97M-V": 2.346, "Hartree–Fock": 5.448, "MP2": 2.384, "CCSD(T)": 2.726, "ZBL": 11.59, "Kr–C": 12.04, "Molière": 16.02}, {"distance_Å": 1.6, "r²SCAN": 0.323, "LDA": -0.93, "PBE0": 0.491, "ωB97M-V": 0.563, "Hartree–Fock": 3.482, "MP2": 0.656, "CCSD(T)": 0.913, "ZBL": 8.545, "Kr–C": 8.706, "Molière": 11.4}, {"distance_Å": 1.8, "r²SCAN": -1.814, "LDA": -2.794, "PBE0": -1.616, "ωB97M-V": -1.643, "Hartree–Fock": 0.827, "MP2": -1.506, "CCSD(T)": -1.345, "ZBL": 4.799, "Kr–C": 4.618, "Molière": 5.846}, {"distance_Å": 2.0, "r²SCAN": -2.773, "LDA": -3.526, "PBE0": -2.557, "ωB97M-V": -2.678, "Hartree–Fock": -0.488, "MP2": -2.53, "CCSD(T)": -2.401, "ZBL": 2.798, "Kr–C": 2.488, "Molière": 3.034}], "closest_approach": {"about": "The turning point of a head-on collision with that energy in the centre-of-mass frame, by interpolating each method's energies.", "values": [{"energy_eV": 1, "distance_Å": {"r²SCAN": 1.557, "LDA": 1.486, "PBE0": 1.567, "ωB97M-V": 1.572, "Hartree–Fock": 1.782, "MP2": 1.577, "CCSD(T)": 1.594, "ZBL": 2.417, "Kr–C": 2.301, "Molière": 2.345}, "formulas'_errors_in_%_of_r²SCAN's_distance": {"ZBL": 55.2, "Kr–C": 47.8, "Molière": 50.6}, "of_the_methods_but_Hartree–Fock": {"spread_in_%_of_r²SCAN's_distance": 6.9, "against_ZBL": "all stop the atoms closer together"}}, {"energy_eV": 3, "distance_Å": {"r²SCAN": 1.46, "LDA": 1.406, "PBE0": 1.465, "ωB97M-V": 1.471, "Hartree–Fock": 1.628, "MP2": 1.472, "CCSD(T)": 1.487, "ZBL": 1.973, "Kr–C": 1.939, "Molière": 2.003}, "formulas'_errors_in_%_of_r²SCAN's_distance": {"ZBL": 35.1, "Kr–C": 32.8, "Molière": 37.2}, "of_the_methods_but_Hartree–Fock": {"spread_in_%_of_r²SCAN's_distance": 5.6, "against_ZBL": "all stop the atoms closer together"}}, {"energy_eV": 10, "distance_Å": {"r²SCAN": 1.273, "LDA": 1.245, "PBE0": 1.273, "ωB97M-V": 1.277, "Hartree–Fock": 1.344, "MP2": 1.277, "CCSD(T)": 1.284, "ZBL": 1.548, "Kr–C": 1.557, "Molière": 1.639}, "formulas'_errors_in_%_of_r²SCAN's_distance": {"ZBL": 21.6, "Kr–C": 22.3, "Molière": 28.7}, "of_the_methods_but_Hartree–Fock": {"spread_in_%_of_r²SCAN's_distance": 3.1, "against_ZBL": "all stop the atoms closer together"}}, {"energy_eV": 30, "distance_Å": {"r²SCAN": 1.07, "LDA": 1.058, "PBE0": 1.069, "ωB97M-V": 1.071, "Hartree–Fock": 1.09, "MP2": 1.071, "CCSD(T)": 1.073, "ZBL": 1.21, "Kr–C": 1.23, "Molière": 1.319}, "formulas'_errors_in_%_of_r²SCAN's_distance": {"ZBL": 13.1, "Kr–C": 15.0, "Molière": 23.3}, "of_the_methods_but_Hartree–Fock": {"spread_in_%_of_r²SCAN's_distance": 1.4, "against_ZBL": "all stop the atoms closer together"}}, {"energy_eV": 100, "distance_Å": {"r²SCAN": 0.846, "LDA": 0.841, "PBE0": 0.846, "ωB97M-V": 0.847, "Hartree–Fock": 0.852, "MP2": 0.846, "CCSD(T)": 0.847, "ZBL": 0.89, "Kr–C": 0.907, "Molière": 0.987}, "formulas'_errors_in_%_of_r²SCAN's_distance": {"ZBL": 5.1, "Kr–C": 7.2, "Molière": 16.6}, "of_the_methods_but_Hartree–Fock": {"spread_in_%_of_r²SCAN's_distance": 0.7, "against_ZBL": "all stop the atoms closer together"}}, {"energy_eV": 300, "distance_Å": {"r²SCAN": 0.639, "LDA": 0.637, "PBE0": 0.639, "ωB97M-V": 0.64, "Hartree–Fock": 0.642, "MP2": 0.639, "CCSD(T)": 0.64, "ZBL": 0.642, "Kr–C": 0.656, "Molière": 0.709}, "formulas'_errors_in_%_of_r²SCAN's_distance": {"ZBL": 0.5, "Kr–C": 2.5, "Molière": 10.9}, "of_the_methods_but_Hartree–Fock": {"spread_in_%_of_r²SCAN's_distance": 0.5, "against_ZBL": "all stop the atoms closer together"}}, {"energy_eV": 1000, "distance_Å": {"r²SCAN": 0.424, "LDA": 0.4231, "PBE0": 0.4239, "ωB97M-V": 0.4241, "Hartree–Fock": 0.4248, "MP2": 0.424, "CCSD(T)": 0.4241, "ZBL": 0.4239, "Kr–C": 0.4324, "Molière": 0.4495}, "formulas'_errors_in_%_of_r²SCAN's_distance": {"ZBL": 0.0, "Kr–C": 2.0, "Molière": 6.0}, "of_the_methods_but_Hartree–Fock": {"spread_in_%_of_r²SCAN's_distance": 0.2, "against_ZBL": "they disagree on the sign"}}, {"energy_eV": 3000, "distance_Å": {"r²SCAN": 0.2746, "LDA": 0.2742, "PBE0": 0.2746, "ωB97M-V": 0.2747, "Hartree–Fock": 0.275, "MP2": 0.2747, "CCSD(T)": 0.2747, "ZBL": 0.2713, "Kr–C": 0.2742, "Molière": 0.2731}, "formulas'_errors_in_%_of_r²SCAN's_distance": {"ZBL": -1.2, "Kr–C": -0.1, "Molière": -0.5}, "of_the_methods_but_Hartree–Fock": {"spread_in_%_of_r²SCAN's_distance": 0.2, "against_ZBL": "all stop the atoms farther apart"}}]}, "momentum_transfer_cross_section": {"about": "The classical scattering integral of 1 − cos θ over the impact area, at that energy in the centre-of-mass frame, by our own quadrature. A calculated curve counts only where it's positive, so the pair's attraction is left out. The nuclear stopping is the energy that the moving atom loses to one at rest, integrated over the impact area, and so is that area times half its loss in a head-on collision. It's for the elements' mean masses, and leaves out electronic stopping.", "values": [{"energy_eV": 100, "area_Å²": {"r²SCAN": 2.62, "LDA": 2.59, "PBE0": 2.62, "ωB97M-V": 2.63, "Hartree–Fock": 2.65, "MP2": 2.62, "CCSD(T)": 2.63, "ZBL": 3.03, "Kr–C": 3.15, "Molière": 3.7}, "formulas'_errors_in_%_of_r²SCAN's_area": {"ZBL": 15.4, "Kr–C": 20.0, "Molière": 41.1}, "nuclear_stopping": {"O on Rb": {"energy_in_the_laboratory_eV": 119, "eV_Å²": {"r²SCAN": 82.7, "ZBL": 95.4}}, "Rb on O": {"energy_in_the_laboratory_eV": 634, "eV_Å²": {"r²SCAN": 442.0, "ZBL": 510.0}}}}, {"energy_eV": 300, "area_Å²": {"r²SCAN": 1.59, "LDA": 1.58, "PBE0": 1.59, "ωB97M-V": 1.59, "Hartree–Fock": 1.6, "MP2": 1.59, "CCSD(T)": 1.59, "ZBL": 1.64, "Kr–C": 1.71, "Molière": 2.02}, "formulas'_errors_in_%_of_r²SCAN's_area": {"ZBL": 3.3, "Kr–C": 7.7, "Molière": 27.5}, "nuclear_stopping": {"O on Rb": {"energy_in_the_laboratory_eV": 356, "eV_Å²": {"r²SCAN": 150.0, "ZBL": 155.0}}, "Rb on O": {"energy_in_the_laboratory_eV": 1903, "eV_Å²": {"r²SCAN": 802.0, "ZBL": 829.0}}}}, {"energy_eV": 1000, "area_Å²": {"r²SCAN": 0.756, "LDA": 0.752, "PBE0": 0.756, "ωB97M-V": 0.757, "Hartree–Fock": 0.759, "MP2": 0.756, "CCSD(T)": 0.757, "ZBL": 0.753, "Kr–C": 0.785, "Molière": 0.886}, "formulas'_errors_in_%_of_r²SCAN's_area": {"ZBL": -0.4, "Kr–C": 3.8, "Molière": 17.1}, "nuclear_stopping": {"O on Rb": {"energy_in_the_laboratory_eV": 1187, "eV_Å²": {"r²SCAN": 239.0, "ZBL": 237.0}}, "Rb on O": {"energy_in_the_laboratory_eV": 6342, "eV_Å²": {"r²SCAN": 1270.0, "ZBL": 1270.0}}}}, {"energy_eV": 3000, "area_Å²": {"r²SCAN": 0.335, "LDA": 0.334, "PBE0": 0.335, "ωB97M-V": 0.335, "Hartree–Fock": 0.336, "MP2": 0.335, "CCSD(T)": 0.335, "ZBL": 0.33, "Kr–C": 0.34, "Molière": 0.353}, "formulas'_errors_in_%_of_r²SCAN's_area": {"ZBL": -1.7, "Kr–C": 1.5, "Molière": 5.3}, "nuclear_stopping": {"O on Rb": {"energy_in_the_laboratory_eV": 3562, "eV_Å²": {"r²SCAN": 317.0, "ZBL": 312.0}}, "Rb on O": {"energy_in_the_laboratory_eV": 19026, "eV_Å²": {"r²SCAN": 1690.0, "ZBL": 1670.0}}}}]}, "electronic_states": {"about": "In r²SCAN. The screening is the energy as a share of the bare nuclei's repulsion. The spin is the excess of electrons with one spin over those with the other, or 2S. Where S² is well over S(S + 1), the determinant mixes several spin states, and its spin needn't be the true ground state's. Other methods' spins are given where their lowest configuration's differs. A dipole is positive if the second atom's end is. The next configuration's energy is over the lowest's, and is given only where one that was run lies within 1 eV. It has to differ in its numbers of σ, π, δ or φ electrons, or of doubly filled orbitals.", "values": [{"distance_Å": 0.15, "screening": 0.346, "electrons": "19 σ, 20 π, 6 δ", "spin": 3, "S²": 3.75, "highest_filled_level_eV": -4.44, "dipole_D": 0.36, "starts_tried": 15}, {"distance_Å": 0.2, "screening": 0.269, "electrons": "19 σ, 20 π, 6 δ", "spin": 3, "S²": 3.75, "highest_filled_level_eV": -4.43, "dipole_D": 0.18, "starts_tried": 16}, {"distance_Å": 0.25, "screening": 0.216, "electrons": "21 σ, 20 π, 4 δ", "spin": 1, "S²": 0.76, "highest_filled_level_eV": -3.96, "dipole_D": -0.59, "next_configuration_eV": 0.45, "starts_tried": 15}, {"distance_Å": 0.3, "screening": 0.172, "electrons": "21 σ, 20 π, 4 δ", "spin": 1, "S²": 0.76, "highest_filled_level_eV": -4.01, "dipole_D": -0.28, "starts_tried": 10}, {"distance_Å": 0.35, "screening": 0.137, "electrons": "21 σ, 20 π, 4 δ", "spin": 1, "S²": 0.76, "highest_filled_level_eV": -4.26, "dipole_D": 0.13, "starts_tried": 12}, {"distance_Å": 0.4, "screening": 0.11, "electrons": "21 σ, 20 π, 4 δ", "spin": 1, "S²": 0.75, "highest_filled_level_eV": -4.51, "dipole_D": 0.15, "starts_tried": 12}, {"distance_Å": 0.45, "screening": 0.0896, "electrons": "21 σ, 20 π, 4 δ", "spin": 1, "S²": 0.76, "highest_filled_level_eV": -4.21, "dipole_D": -0.3, "starts_tried": 13}, {"distance_Å": 0.5, "screening": 0.074, "electrons": "21 σ, 20 π, 4 δ", "spin": 1, "S²": 0.75, "highest_filled_level_eV": -3.75, "dipole_D": 0.16, "starts_tried": 8}, {"distance_Å": 0.6, "screening": 0.0518, "electrons": "21 σ, 20 π, 4 δ", "spin": 1, "S²": 0.75, "highest_filled_level_eV": -3.1, "dipole_D": 0.55, "starts_tried": 8}, {"distance_Å": 0.7, "screening": 0.036, "electrons": "21 σ, 20 π, 4 δ", "spin": 1, "S²": 0.75, "highest_filled_level_eV": -2.73, "dipole_D": 0.54, "starts_tried": 8}, {"distance_Å": 0.8, "screening": 0.0241, "electrons": "21 σ, 20 π, 4 δ", "spin": 1, "S²": 0.75, "highest_filled_level_eV": -2.54, "dipole_D": 0.6, "starts_tried": 8}, {"distance_Å": 0.9, "screening": 0.0158, "electrons": "21 σ, 20 π, 4 δ", "spin": 1, "S²": 0.75, "highest_filled_level_eV": -2.44, "dipole_D": 0.9, "starts_tried": 8}, {"distance_Å": 1.0, "screening": 0.0102, "electrons": "21 σ, 20 π, 4 δ", "spin": 1, "S²": 0.75, "highest_filled_level_eV": -2.39, "dipole_D": 1.25, "starts_tried": 8}, {"distance_Å": 1.1, "screening": 0.00658, "electrons": "21 σ, 20 π, 4 δ", "spin": 1, "S²": 0.75, "highest_filled_level_eV": -2.38, "dipole_D": 1.33, "starts_tried": 8}, {"distance_Å": 1.2, "screening": 0.0042, "electrons": "21 σ, 20 π, 4 δ", "spin": 1, "S²": 0.75, "highest_filled_level_eV": -2.47, "dipole_D": 1.25, "starts_tried": 6}, {"distance_Å": 1.3, "screening": 0.00262, "electrons": "21 σ, 20 π, 4 δ", "spin": 1, "S²": 0.75, "highest_filled_level_eV": -2.74, "dipole_D": 1.49, "starts_tried": 6}, {"distance_Å": 1.4, "screening": 0.00153, "electrons": "21 σ, 20 π, 4 δ", "spin": 1, "S²": 0.75, "highest_filled_level_eV": -3.18, "dipole_D": 2.19, "starts_tried": 6}, {"distance_Å": 1.5, "screening": 0.000738, "electrons": "21 σ, 20 π, 4 δ", "spin": 1, "S²": 0.75, "highest_filled_level_eV": -3.72, "dipole_D": 3.06, "starts_tried": 5}, {"distance_Å": 1.6, "screening": 0.000121, "electrons": "21 σ, 20 π, 4 δ", "spin": 1, "S²": 0.75, "highest_filled_level_eV": -4.32, "dipole_D": 3.91, "starts_tried": 6}, {"distance_Å": 1.8, "screening": -0.000766, "electrons": "21 σ, 20 π, 4 δ", "spin": 1, "S²": 0.76, "highest_filled_level_eV": -4.95, "dipole_D": 5.37, "starts_tried": 6}, {"distance_Å": 2.0, "screening": -0.0013, "electrons": "21 σ, 20 π, 4 δ", "spin": 1, "S²": 0.76, "highest_filled_level_eV": -4.31, "dipole_D": 6.65, "next_configuration_eV": 0.69, "starts_tried": 6}]}, "convergence_with_the_basis": [{"distance_Å": 0.3, "r²SCAN_eV": {"double_zeta": 2455.6, "triple_zeta": 2441.5, "quadruple_zeta": 2440.6}, "triple_over_quadruple_in_%": 0.0}, {"distance_Å": 0.6, "r²SCAN_eV": {"double_zeta": 372.0, "triple_zeta": 368.3, "quadruple_zeta": 367.7}, "triple_over_quadruple_in_%": 0.1}, {"distance_Å": 1.1, "r²SCAN_eV": {"double_zeta": 25.95, "triple_zeta": 25.51, "quadruple_zeta": 25.45}, "triple_over_quadruple_in_%": 0.2}, {"distance_Å": 1.5, "r²SCAN_eV": {"double_zeta": 2.211, "triple_zeta": 2.098, "quadruple_zeta": 2.072}, "triple_over_quadruple_in_%": 1.3}], "against_VASP": {"about": "How close VASP's PAW files can come. These are other runs than those above: r²SCAN without spin and with Fermi smearing of 0.3 eV, for the pair and its atoms, so that both codes treat spin and occupations alike. The values are free energies. VASP had its PBE-made files, a cubic box of 11 Å and the stated cutoff. Its error is against PySCF with all electrons, and includes those of its frozen cores, its overlapping spheres, its cutoff and its box, and that of PySCF's basis. The box's reached 3.5% in tests with Cs, at 3 eV. VASP's error is given as a percentage only where the all-electron repulsion is over 3 eV. A null is a run that didn't converge or finish, as VASP's may not where its spheres overlap far.", "values": [{"distance_Å": 0.7, "all_electrons_eV": 217.3, "VASP_eV": {"O and Rb_pv at 400 eV": 234.3, "O and Rb_sv at 400 eV": 207.4, "O_h_GW and Rb_sv_GW at 900 eV": null}, "error_in_%": {"O and Rb_pv at 400 eV": 7.8, "O and Rb_sv at 400 eV": -4.5}}, {"distance_Å": 0.8, "all_electrons_eV": 126.7, "VASP_eV": {"O and Rb_pv at 400 eV": 157.8, "O and Rb_sv at 400 eV": 130.3, "O_h_GW and Rb_sv_GW at 900 eV": 133.6}, "error_in_%": {"O and Rb_pv at 400 eV": 24.6, "O and Rb_sv at 400 eV": 2.8, "O_h_GW and Rb_sv_GW at 900 eV": 5.5}}, {"distance_Å": 0.9, "all_electrons_eV": 73.07, "VASP_eV": {"O and Rb_pv at 400 eV": 105.9, "O and Rb_sv at 400 eV": 82.76, "O_h_GW and Rb_sv_GW at 900 eV": 81.49}, "error_in_%": {"O and Rb_pv at 400 eV": 45.0, "O and Rb_sv at 400 eV": 13.3, "O_h_GW and Rb_sv_GW at 900 eV": 11.5}}, {"distance_Å": 1.0, "all_electrons_eV": 41.93, "VASP_eV": {"O and Rb_pv at 400 eV": 70.48, "O and Rb_sv at 400 eV": 51.95, "O_h_GW and Rb_sv_GW at 900 eV": 46.93}, "error_in_%": {"O and Rb_pv at 400 eV": 68.1, "O and Rb_sv at 400 eV": 23.9, "O_h_GW and Rb_sv_GW at 900 eV": 11.9}}, {"distance_Å": 1.1, "all_electrons_eV": 23.87, "VASP_eV": {"O and Rb_pv at 400 eV": 46.25, "O and Rb_sv at 400 eV": 31.58, "O_h_GW and Rb_sv_GW at 900 eV": 26.39}, "error_in_%": {"O and Rb_pv at 400 eV": 93.7, "O and Rb_sv at 400 eV": 32.3, "O_h_GW and Rb_sv_GW at 900 eV": 10.5}}, {"distance_Å": 1.2, "all_electrons_eV": 13.32, "VASP_eV": {"O and Rb_pv at 400 eV": 29.73, "O and Rb_sv at 400 eV": 18.41, "O_h_GW and Rb_sv_GW at 900 eV": 14.43}, "error_in_%": {"O and Rb_pv at 400 eV": 123.2, "O and Rb_sv at 400 eV": 38.2, "O_h_GW and Rb_sv_GW at 900 eV": 8.3}}, {"distance_Å": 1.3, "all_electrons_eV": 7.022, "VASP_eV": {"O and Rb_pv at 400 eV": 18.5, "O and Rb_sv at 400 eV": 10.06, "O_h_GW and Rb_sv_GW at 900 eV": 7.395}, "error_in_%": {"O and Rb_pv at 400 eV": 163.5, "O and Rb_sv at 400 eV": 43.3, "O_h_GW and Rb_sv_GW at 900 eV": 5.3}}, {"distance_Å": 1.4, "all_electrons_eV": 3.136, "VASP_eV": {"O and Rb_pv at 400 eV": 10.88, "O and Rb_sv at 400 eV": 4.838, "O_h_GW and Rb_sv_GW at 900 eV": 3.219}, "error_in_%": {"O and Rb_pv at 400 eV": 247.0, "O and Rb_sv at 400 eV": 54.3, "O_h_GW and Rb_sv_GW at 900 eV": 2.6}}, {"distance_Å": 1.5, "all_electrons_eV": 0.633, "VASP_eV": {"O and Rb_pv at 400 eV": 5.714, "O and Rb_sv at 400 eV": 1.571, "O_h_GW and Rb_sv_GW at 900 eV": 0.671}}, {"distance_Å": 1.6, "all_electrons_eV": -1.038, "VASP_eV": {"O and Rb_pv at 400 eV": 2.23, "O and Rb_sv at 400 eV": -0.493, "O_h_GW and Rb_sv_GW at 900 eV": -0.98}}, {"distance_Å": 1.8, "all_electrons_eV": -2.938, "VASP_eV": {"O and Rb_pv at 400 eV": -1.601, "O and Rb_sv at 400 eV": -2.704, "O_h_GW and Rb_sv_GW at 900 eV": -2.859}}, {"distance_Å": 2.0, "all_electrons_eV": -3.855, "VASP_eV": {"O and Rb_pv at 400 eV": -3.264, "O and Rb_sv at 400 eV": -3.724, "O_h_GW and Rb_sv_GW at 900 eV": -3.773}}]}, "run_times": ["a free atom's levels in PySCF, in r²SCAN and then Hartree–Fock, to choose its frozen core, 2 runs (1 atoms): 2 to 5 s each on 16 vCPUs (AMD EPYC).", "all-electron runs of a free atom in PySCF: a search of its configurations in r²SCAN, and then LDA, PBE0, ωB97M-V, Hartree–Fock, MP2 and CCSD(T), 2 runs (1 atoms): 5 to 52 s each on 16 vCPUs (AMD EPYC).", "all-electron runs of the pair at each distance in PySCF: a search of its configurations in r²SCAN, and then LDA, PBE0, ωB97M-V, Hartree–Fock, MP2 and CCSD(T) (2 atoms): 3,022 s on 32 vCPUs (AMD EPYC).", "a search of the pair's configurations, in all-electron Hartree–Fock in PySCF (2 atoms): 180 s on 16 vCPUs (AMD EPYC).", "all-electron r²SCAN single points without spin in PySCF, of the pair and its atoms (2 atoms): 51 s on 16 vCPUs (AMD EPYC)."]}